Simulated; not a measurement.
{"formula": "Cu4SiP8", "space_group": "I4_1/a", "property": "spin–orbit splittings at the band edges", "method": {"name": "r²SCAN with spin–orbit coupling", "program": "dft", "known_error": "In our tests on 11 semiconductors with no atom heavier than tellurium, r²SCAN's split-off energies were typically 5% under the measured ones (in Carrier and Wei, arXiv:cond-mat/0403409), while its gaps are usually too narrow, and its spin splittings have had only one test against measurement (Sakano et al., arXiv:1205.3005)."}, "notes": ["The bands, and so the gap, were made self-consistent with spin–orbit coupling, with no atom moved.", "The crystal has an inversion, which with time reversal keeps every level twofold, so no band's spins are split.", "Coordinates of k are in the reciprocal axes of the conventional cell.", "The remaining notes are on the crystal's structure and ground state.", "The gap in r²SCAN is typically 20 to 30% too narrow, by our tests."], "structure": {"origin_choice": 2, "cell": {"a": 12.182, "c": 5.7}, "sites": [["Cu", "16f", 0.0121, 0.0481, 0.6893], ["Si", "4a", 0, 0.25, 0.125], ["P", "16f", 0.0886, 0.1356, 0.3715], ["P", "16f", 0.1536, 0.4776, 0.1041]], "relaxed_in": "r²SCAN", "starting_structure": "a calculated one from the Materials Project"}, "values": {"r²SCAN_gap_without_the_coupling_eV": 1.42, "r²SCAN_gap_with_the_coupling_eV": 1.4, "valence_top_at": "near k = (0.71, 0.04, 0)", "conduction_bottom_at": "near k = (0, 0, 0.38)", "valence_spin_splitting_meV": 0, "valence_spin_splitting_coefficient_α_eV_Å": 0, "conduction_spin_splitting_meV": 0, "conduction_spin_splitting_coefficient_α_eV_Å": 0}, "ground_state": {"method": "r²SCAN", "program": "dft", "energy_above_hull_meV_per_atom": 8, "magnetic_order": "none"}, "notes_on_the_results": {"notes": ["Without the coupling, neither edge is a threefold level that lies clear of the other bands, so no split-off energy is given."]}, "run_times": {"this_property": ["r²SCAN+SOC single point with band energies (26 atoms, 24 k-points, with a search for the band edges over many further k-points): 38 s on 16 vCPUs (AMD EPYC)."]}}